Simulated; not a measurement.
{"formula": "Ag3Bi3GeS8", "space_group": "R-3m", "property": "band gap under pressure", "method": {"name": "r²SCAN, from cells of slightly less and more volume with the shape and atoms relaxed, at 0 K", "program": "dft", "known_error": "In our tests of r²SCAN on nine mostly stiff crystals without moments, the gap's dE/d ln V was on average 1.0 eV from the measured one and its dE/dP 7 meV per GPa, though a soft crystal's error per GPa can be many times that."}, "notes": ["The slopes leave out spin–orbit coupling, which can change them.", "The remaining notes are on the crystal's structure and ground state.", "r²SCAN puts Cu's and Ag's filled d levels too high, so such a compound's gap is typically 0.6 to 1.1 eV too narrow, and can close."], "values": {"gap_slope_with_pressure_meV_per_GPa": -74.3, "gap_slope_with_log_volume_eV": 4.47, "least_direct_gap_slope_with_log_volume_eV": 2.92, "hydrostatic_bulk_modulus_GPa": 60.2}, "structure": {"cell": {"a": 7.911, "c": 19.024}, "sites": [["Ag", "9d", 0.5, 0, 0.5], ["Bi", "9e", 0.5, 0, 0], ["Ge", "3a", 0, 0, 0], ["S", "6c", 0, 0, 0.2478], ["S", "18h", 0.1448, 0.8552, 0.0768]], "relaxed_in": "r²SCAN", "starting_structure": "a calculated one from the Alexandria database"}, "ground_state": {"method": "r²SCAN", "program": "dft", "energy_above_hull_meV_per_atom": 74, "band_gap_eV": 0.35, "band_gap_with_spin_orbit_eV": 0.31, "magnetic_order": "none"}, "notes_on_the_results": {"notes": ["With 1% less and more volume (steps of 0.01 in ln V), and the shape and atoms relaxed, the pressure changes by +0.62 and −0.59 GPa, which is a bulk modulus of 60.2 GPa. Each 1% of volume changes a by 0.24% and c by 0.52%.", "The r²SCAN gap changes by −45 meV when squeezed and by +45 meV when stretched, so dE/d ln V is 4.47 eV and dE/dP is −74.3 meV per GPa.", "The least direct gap changes by −29 meV when squeezed and by +29 meV when stretched, so its dE/d ln V is 2.92 eV and its dE/dP is −48.4 meV per GPa."]}, "run_times": {"this_property": ["r²SCAN relaxation in a fixed cell, 5 runs (15 atoms, 5×5×5 k-mesh): from 8 s (4 steps) to 15 s (2 steps) on 16 vCPUs, summing to 53 s.", "r²SCAN single point with band energies, 3 runs (15 atoms, 4×4×4 k-mesh, bands at 14 k-points): 17 to 18 s each on 4 vCPUs (Intel Xeon), summing to 52 s.", "Together these used 18 vCPU-minutes."]}}